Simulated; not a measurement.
{"formula": "Rb3AgCu2F9", "space_group": "P-3m1", "property": "refractive index and optical absorption", "method": {"name": "r²SCAN by independent particles, moved to HSE06's gap, without excitons, local fields, phonons or spin–orbit coupling", "program": "dft", "known_error": "Our tests don't cover a spectrum that fails its checks."}, "notes": ["HSE06 can hold up moments and open a false gap in a compound of more than divalent copper that is really a metal.", "The remaining notes are on the crystal's structure and ground state.", "r²SCAN can choose the wrong magnetic order, or give one to a crystal that really has none."], "caution": "Some of these results are doubtful; see the notes after them.", "structure": {"cell": {"a": 5.883, "c": 7.288}, "sites": [["Rb", "1a", 0, 0, 0], ["Rb", "2d", "1/3", "2/3", 0.3408], ["Ag", "1b", 0, 0, 0.5], ["Cu", "2d", "1/3", "2/3", 0.8475], ["F", "3e", 0.5, 0, 0], ["F", "6i", 0.1786, 0.8214, 0.6907]], "relaxed_in": "r²SCAN", "starting_structure": "a calculated one from the Alexandria database"}, "values": {"refractive_index_at_589_nm": null, "onset_of_direct_absorption_at_1_per_μm_eV": null}, "ground_state": {"method": "r²SCAN", "program": "dft", "energy_above_hull_meV_per_atom": 18, "magnetic_order": "antiferromagnetic", "kind_of_order_is_decided_in_this_method": false}, "notes_on_the_results": {"notes": ["The unshifted direct gap is under 0.15 eV. The dipoles grow as one over that gap, and a shift doesn't shrink them, so the absorption near the edge can be far too high. So none of the figures in these notes is given as a value.", "Optical spectrum by independent particles, in the DFT code with r²SCAN, without excitons, local fields, phonons or spin–orbit coupling. Every transition is moved up by 0.44 eV, which makes the least direct gap 0.56 eV, as in HSE06. The band gap in HSE06 is 0.39 eV, and without phonons nothing is absorbed between the two.", "The transition across r²SCAN's least direct gap is weak: its Kane energy 2|p|²/m is 0.46 eV, as a mean over polarisations (0.33 across c and 0.73 along c). No transition at that point up to 3.0 eV higher has a mean Kane energy of 1 eV. But absorption is strong just above that gap, from transitions at other k-points, so this one doesn't describe the edge, which is given no Kane energy.", "Averaged over polarisations, absorption reaches 1 per μm (10⁴ cm⁻¹) at 0.56 eV, which is 0.17 eV above the band gap of 0.39 eV, and 10 per μm at 0.59 eV. At 589 nm (2.10 eV) it is 33 per μm.", "The polarisations' onsets lie close together: their spread, from where one reaches 1 per μm to where all do, is 0.05 eV.", "Up to 8 eV, the mean ε₂, smoothed by 0.1 eV, has peaks of 45 at 0.7 eV, 8.4 at 1.3 eV, 0.70 at 3.3 eV and 0.86 at 6.2 eV.", "With the ions held, the mean permittivity is 18.87 in the static limit, for a long-wave index of 4.34 and a birefringence of 3.621. At 589 nm the mean refractive index is 1.27 (0.93 across c and 1.88 along c), with a birefringence of 2.515. That photon's energy lies above the direct gap, so the index there is the real part of a complex one, and can change fast with the wavelength. The mean index doesn't rise from 656 nm to 486, where it is 1.35 and 0.37, so it has no Abbe number.", "Sunlight (AM1.5G) offers 67.0 mA/cm² above the band gap of 0.39 eV, of which a film 500 nm thick on a mirror, with no reflection at its front, absorbs 64.3 by direct transitions. With only the radiative loss of a perfect absorber with that gap, the film's efficiency would be 8.8%.", "The shift exceeds the gap that it corrects, so the strength of the absorption near the edge is uncertain. In a magnet one shift for all transitions is crude, and those within an ion's own shell, which colour many such crystals, are missing. Its magnetic order, with its orbitals, has less symmetry than the given structure, and so adds to any difference between polarisations. Domains, or warmth, would average that part out.", "The order of its spins splits polarisations that the given structure makes alike, so the spread of the onsets is unsure, and the birefringence may owe something to that order.", "The remaining notes are on the crystal's structure and ground state.", "The magnetic order is undecided, since a last start reached a state below the one that is given, and no other orders were tried there.", "The magnetic order is in doubt, since the runs that ranked the orders may have filled the orbitals differently.", "Relaxed from bonds that are long and short in turn from ion to ion, which the starting structure's symmetry forbids, the crystal reaches a state with opposed spins that lies 33 meV per Cu below the state that is given, with a gap of about 0.3 eV. That shifts atoms by up to 0.23 Å, and the gain includes any tilts or other moves that come with it. So it would distort, and the values are the undistorted crystal's.", "In its magnetic order, a distortion strains the crystal by up to 1.1% and shifts atoms by up to 0.09 Å, which is averaged out in the structure that is given.", "Without a U, the gap in r²SCAN of a compound with moments on an open d shell can be several times too narrow."]}, "run_times": {"this_property": ["HSE06 single point with band energies, 3 runs (30 atoms, 18 k-points, spin-polarised): from 54 s (bands at 5 k-points) to 3.2 min (bands at 10 k-points) on 16 vCPUs (Intel Xeon), summing to 5.5 min.", "PBEsol+U single point, 2 runs (30 atoms, 8 k-points, spin-polarised): 9 to 15 s each on 4 vCPUs (Intel Xeon).", "PBEsol+U search for the lowest filling of the orbitals (30 atoms, 8 k-points, spin-polarised, light settings): 1.7 min on 4 vCPUs (Intel Xeon).", "r²SCAN single point with independent-particle optics (30 atoms, 224 k-points, 112-point k-mesh for the optics, 240 bands, k·p interpolation between the k-points, spin-polarised): 3.5 min on 16 vCPUs (Intel Xeon).", "r²SCAN single point with independent-particle optics (30 atoms, 224 k-points, 1 k-point for the optics, 35 empty bands, spin-polarised): 3.9 min on 16 vCPUs (Intel Xeon).", "Together these used 3.6 vCPU-hours."]}}